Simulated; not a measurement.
{"formula": "ZrTi", "space_group": "Amm2", "property": "electric field gradients and quadrupole couplings", "method": {"name": "r²SCAN", "program": "dft", "known_error": "In our tests on 74 crystals, 83 quadrupole couplings of various elements lay typically 10% from the measured ones, and within 25% four times in five, though small ones can be far off."}, "notes": ["The gradients are for atoms at rest. Vzz is the tensor's principal value of largest size. A coupling is the size of eQVzz/h, for the isotope's tabulated quadrupole moment Q (Stone, IAEA, INDC(NDS)-0833, 2021). A site's number counts its element's sites in the structure's order."], "caution": "Some of these results are doubtful; see the notes after them.", "values": {"sites": {"Zr1": {"Vzz_1e21_V_per_m2": -5.64, "asymmetry": 0.62, "isotope": "91Zr", "quadrupole_coupling_size_MHz": 24.0, "highest_NQR_line_MHz": 6.77}, "Zr2": {"Vzz_1e21_V_per_m2": 7.87, "asymmetry": 0.19, "isotope": "91Zr", "quadrupole_coupling_size_MHz": 33.5, "highest_NQR_line_MHz": 9.97}, "Zr3": {"Vzz_1e21_V_per_m2": 7.4, "asymmetry": 0.3, "isotope": "91Zr", "quadrupole_coupling_size_MHz": 31.5, "highest_NQR_line_MHz": 9.29}, "Ti1": {"Vzz_1e21_V_per_m2": 1.52, "asymmetry": 0.73, "Vzz_axis": "along a", "isotope": "49Ti", "quadrupole_coupling_size_MHz": 9.06, "highest_NQR_line_MHz": 1.83}, "Ti2": {"Vzz_1e21_V_per_m2": -1.17, "asymmetry": 0.03, "Vzz_axis": "towards a neighbouring Zr", "isotope": "49Ti", "quadrupole_coupling_size_MHz": 7.0, "highest_NQR_line_MHz": 1.5}, "Ti3": {"Vzz_1e21_V_per_m2": -1.57, "asymmetry": 0.44, "Vzz_axis": "along c", "isotope": "49Ti", "quadrupole_coupling_size_MHz": 9.37, "highest_NQR_line_MHz": 1.97}}}, "structure": {"cell": {"a": 4.81, "b": 15.959, "c": 5.312}, "sites": [["Zr", "2a", 0, 0, 0], ["Zr", "4d", 0, 0.1936, 0.0351], ["Zr", "4e", 0.5, 0.1883, 0.6546], ["Ti", "2b", 0.5, 0, 0.6532], ["Ti", "4d", 0, 0.0911, 0.5006], ["Ti", "4e", 0.5, 0.0937, 0.1825]], "relaxed_in": "r²SCAN", "starting_structure": "a calculated one from the Open Quantum Materials Database"}, "ground_state": {"method": "r²SCAN", "program": "dft", "energy_above_hull_meV_per_atom": 45, "magnetic_order": "none"}, "notes_on_the_results": {"notes": ["At Zr1, Zr2 and Zr3, a coarser mesh of k-points may change the gradient by up to a quarter, or by 0.04 × 10²¹ V/m² where it is small."]}, "run_times": {"this_property": ["r²SCAN single point with electric field gradients, 2 runs (10 atoms): 29 s (864 k-points) and 46 s (1,944 k-points) on 16 vCPUs (AMD EPYC)."]}}